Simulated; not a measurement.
{"formula": "FeNiPt", "space_group": "Cm", "property": "band gap", "method": {"name": "HSE06, without phonons or spin–orbit coupling", "program": "dft", "known_error": "In our tests HSE06 closed several narrow gaps, of up to 0.3 eV, and an optical one of 0.75 eV. A zero can also be false where the real crystal has a lower symmetry."}, "notes": ["The remaining notes are on the crystal's structure and ground state.", "r²SCAN puts the magnetic metals Cr, Fe and Co too low in energy beside many of their compounds, so one that has been made can seem unstable, most of all where that element is among its competing phases.", "r²SCAN can give a metal moments that are too large, or that the real one lacks, and can choose the wrong order."], "structure": {"cell": {"a": 8.249, "b": 3.75, "c": 5.249, "beta": 108.45}, "sites": [["Fe", "2a", 0, 0, 0], ["Fe", "2a", 0.3275, 0, 0.1832], ["Ni", "2a", 0.3334, 0, 0.6769], ["Ni", "2a", 0.6597, 0, 0.335], ["Pt", "2a", 0.6724, 0, 0.8501], ["Pt", "2a", 0.9905, 0, 0.4896]], "relaxed_in": "r²SCAN", "starting_structure": "a calculated one from the Alexandria database"}, "values": {"band_gap_eV": 0.0}, "ground_state": {"method": "r²SCAN", "program": "dft", "energy_above_hull_meV_per_atom": 65, "band_gap_eV": 0.0, "band_gap_with_spin_orbit_eV": 0.0, "magnetic_order": "ferromagnetic"}, "notes_on_the_results": {"notes": ["Neither spin has a gap at the Fermi level in HSE06."]}, "run_times": {"this_property": ["HSE06 single point with band energies (6 atoms, 196 k-points, bands at 16 k-points, spin-polarised): 69 s on 16 vCPUs (Intel Xeon).", "HSE06 single point (6 atoms, 196 k-points, spin-polarised): 1.8 min on 16 vCPUs (Intel Xeon).", "Together these used 48 vCPU-minutes."]}}